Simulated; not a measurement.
{"formula": "AgCrSnS3", "space_group": "Cmcm", "property": "electric field gradients and quadrupole couplings", "method": {"name": "r²SCAN", "program": "dft", "known_error": "In our tests on 74 crystals, none a known magnet or with a U, 83 quadrupole couplings lay typically 10% from the measured ones, but small ones can be far off, and in four salts with nearly degenerate d orbitals Fe's Mössbauer splittings were mostly 1.6 to 3 times too large."}, "notes": ["The gradients are for atoms at rest. Vzz is the tensor's principal value of largest size. A coupling is the size of eQVzz/h, for the isotope's tabulated quadrupole moment Q (Stone, IAEA, INDC(NDS)-0833, 2021). A site's number counts its element's sites in the structure's order.", "Spin–orbit coupling is left out, which can move the gradients at and beside Sn. In our tests it moved some heavy elements' by next to nothing, and Bi's in Bi₂Se₃ by over half.", "The gradients are those of the magnetic state, whose order, uneven filling of the orbitals or slight distortion can give a site a gradient or an asymmetry that the structure's symmetry forbids. Where it makes a site's atoms differ, the largest is given. An NQR line leaves out the hyperfine field of that order, which would split it.", "The remaining notes are on the crystal's structure and ground state.", "r²SCAN can choose the wrong magnetic order, or give one to a crystal that really has none."], "caution": "The crystal's structure or ground state is in some doubt; see the notes after the results.", "values": {"sites": {"Ag": {"Vzz_1e21_V_per_m2": -15.0, "asymmetry": 0.29}, "Cr": {"Vzz_1e21_V_per_m2": 4.93, "asymmetry": 0.24, "isotope": "53Cr", "quadrupole_coupling_size_MHz": 17.9, "highest_NQR_line_MHz": 9.02}, "Sn": {"Vzz_1e21_V_per_m2": -17.1, "asymmetry": 0.0}, "S1": {"Vzz_1e21_V_per_m2": 2.29, "asymmetry": 0.03, "Vzz_axis": "along b", "isotope": "33S", "quadrupole_coupling_size_MHz": 3.84, "highest_NQR_line_MHz": 1.92}, "S2": {"Vzz_1e21_V_per_m2": 1.91, "asymmetry": 0.38, "Vzz_axis": "at 78° to its shortest bond (to Cr)", "isotope": "33S", "quadrupole_coupling_size_MHz": 3.21, "highest_NQR_line_MHz": 1.64}}}, "structure": {"cell": {"a": 3.58, "b": 14.704, "c": 9.624}, "sites": [["Ag", "4c", 0, 0.3169, 0.25], ["Cr", "4a", 0, 0, 0], ["Sn", "4c", 0, 0.6626, 0.25], ["S", "4c", 0, 0.0376, 0.25], ["S", "8f", 0, 0.3903, 0.0219]], "relaxed_in": "r²SCAN", "starting_structure": "a calculated one from the Open Quantum Materials Database"}, "ground_state": {"method": "r²SCAN", "program": "dft", "energy_above_hull_meV_per_atom": 54, "magnetic_order": "antiferromagnetic"}, "notes_on_the_results": {"notes": ["By Löwdin's projections, S1's p orbital along the axis of Vzz holds 1.49 electrons, and the two across it 1.55 each on average; S2's p orbital along the axis of Vzz holds 1.58 electrons, and the two across it 1.60 each on average. These counts move charge from anions to cations, so they compare only between sites with like neighbours, and to about 0.03 electron. In our tests an imbalance of under 0.2 electron followed the gradient poorly.", "The remaining notes are on the crystal's structure and ground state.", "In rougher runs, whose k-points may differ, another magnetic order lies only 3.5 meV per Cr above the one that is given, and has a gap in r²SCAN that is about 0.4 eV narrower.", "Without a U, the gap in r²SCAN of a compound with moments on an open d shell can be several times too narrow."]}, "run_times": {"this_property": ["r²SCAN single point with electric field gradients (12 atoms, 192 k-points, spin-polarised): 21 s on 16 vCPUs (AMD EPYC).", "r²SCAN single point (12 atoms, 192 k-points, spin-polarised): 29 s on 16 vCPUs (AMD EPYC).", "Together these used 13 vCPU-minutes."]}}